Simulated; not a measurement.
{"formula": "LaIr2GaGe", "space_group": "P4/nmm", "property": "Mössbauer parameters", "of": {"nucleus": "193Ir"}, "method": {"name": "r²SCAN", "program": "dft", "known_error": "These runs use's own PAW data, which differ from the ground state's."}, "notes": ["Spin–orbit coupling is left out, which can move the gradients at and beside Ir. In our tests it moved some heavy elements' by next to nothing, and Bi's in Bi₂Se₃ by over half."], "structure": {"origin_choice": 2, "cell": {"a": 4.222, "c": 10.515}, "sites": [["La", "2c", 0.25, 0.25, 0.2517], ["Ir", "2a", 0.75, 0.25, 0], ["Ir", "2c", 0.25, 0.25, 0.6363], ["Ga", "2b", 0.75, 0.25, 0.5], ["Ge", "2c", 0.25, 0.25, 0.8738]], "relaxed_in": "r²SCAN", "starting_structure": "a guess, made by putting other elements into another crystal's structure, and relaxing or resizing it with learned potentials"}, "values": {"sites": {"Ir1": {"isomer_shift_mm_per_s": -0.47, "quadrupole_splitting_mm_per_s": 1.07, "Vzz_1e21_V_per_m2": 6.95, "asymmetry": 0, "Vzz_axis": "along c"}, "Ir2": {"isomer_shift_mm_per_s": 1.0, "quadrupole_splitting_mm_per_s": -2.36, "Vzz_1e21_V_per_m2": -15.3, "asymmetry": 0, "Vzz_axis": "along c (towards a neighbouring Ge)"}}, "mean_isomer_shift_mm_per_s": 0.27}, "ground_state": {"method": "r²SCAN", "program": "dft", "energy_above_hull_meV_per_atom": 0, "magnetic_order": "none"}, "notes_on_the_results": {"notes": ["The parameters are for atoms at rest. Velocities are for the γ ray of 73 keV. The splitting has the sign of eQVzz, for the ground level's tabulated quadrupole moment Q of +751 mb (Stone, IAEA, INDC(NDS)-0833, 2021). A site's number counts its element's sites in the structure's order.", "By Löwdin's projections in the DFT code, Ir1's d orbitals hold 8.07 electrons, and dxy + dx²−y² − (dxz + dyz)/2 − dz² is −0.18, with z along the axis of Vzz; Ir2's d orbitals hold 8.16 electrons, and dxy + dx²−y² − (dxz + dyz)/2 − dz² is +0.05, with z along the axis of Vzz. These counts move charge from anions to cations, so they compare only between sites with like neighbours, and to about 0.03 electron. A positive imbalance makes Vzz more positive, but uneven p orbitals, which aren't counted, often outweigh it.", "The isomer shift is against Ir metal, from the density at the nucleus by a straight line that is fitted to the measured shifts of 7 sites. So few sites make the known error itself unsure, and five of them are complex ions, which we calculated in salts of our own choice."]}, "run_times": {"this_property": ["r²SCAN single point with electric field gradients (10 atoms, 2,250 k-points): 3.1 min on 4 vCPUs (Intel Xeon).", "r²SCAN single point with electric field gradients on a coarser k-mesh as a check (10 atoms, 968 k-points): 72 s on 4 vCPUs (Intel Xeon).", "r²SCAN single point (10 atoms, 486 k-points): 36 s on 4 vCPUs (AMD EPYC).", "Together these used 20 vCPU-minutes."]}}